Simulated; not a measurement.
{"formula": "PbBi2Te2Se2", "space_group": "R-3m", "property": "effective masses", "method": {"name": "r²SCAN+rVV10 without spin–orbit coupling or phonons, as the bare bands' conductivity masses, averaged over each edge's carriers at 300 K", "program": "The DFT code and BoltzTraP2 26.3.1", "known_error": "In our tests on two lead chalcogenides, of whose gaps spin–orbit coupling takes much, masses without it were about four times the measured ones or more."}, "notes": ["A carrier's mass is the harmonic mean over directions.", "The distance to the next band is the least at one k-point, among the states within 0.1 eV of the edge.", "Coordinates of k are in the reciprocal axes of the conventional cell.", "The remaining notes are on the crystal's structure and ground state.", "The ground state's two gaps alone don't show whether spin–orbit coupling has inverted the bands.", "Without spin–orbit coupling, the gap in r²SCAN+rVV10 of a compound of Pb, Bi or Po can be far wider than the real one, as it is in PbTe and Bi₂Te₃.", "With spin–orbit coupling a gap in r²SCAN+rVV10 is usually too narrow, unless the bands are inverted, so it needn't be nearer the real one than the gap without."], "caution": "Some of these results are doubtful; see the notes after them.", "structure": {"cell": {"a": 4.313, "c": 41.543}, "sites": [["Pb", "3a", 0, 0, 0], ["Bi", "6c", 0, 0, 0.4209], ["Te", "6c", 0, 0, 0.1295], ["Se", "6c", 0, 0, 0.2904]], "relaxed_in": "r²SCAN+rVV10", "starting_structure": "a guess, made by putting other elements into another crystal's structure, and relaxing or resizing it with learned potentials"}, "values": {"electron_mass_mₑ": 0.15, "electron_masses_by_direction_mₑ": {"in the ab plane": 0.12, "along c": 0.31}, "electron_density_of_states_mass_mₑ": 0.15, "effective_density_of_conduction_states_at_300_K_per_cm3": 1.4e+18, "conduction_bottom_at": "zone-boundary point k = (0, 0, 1.5)", "distance_to_the_next_conduction_band_eV": 0.77, "hole_mass_mₑ": 0.24, "hole_masses_by_direction_mₑ": {"in the ab plane": 0.21, "along c": 0.33}, "hole_density_of_states_mass_mₑ": 0.22, "effective_density_of_valence_states_at_300_K_per_cm3": 2.6e+18, "valence_top_at": "zone-boundary point k = (0, 0, 1.5)", "distance_to_the_next_valence_band_eV": 0.79}, "ground_state": {"method": "r²SCAN+rVV10", "program": "dft", "energy_above_hull_meV_per_atom": 0, "magnetic_order": "none"}, "notes_on_the_results": {"notes": ["Spin–orbit coupling, which is left out, takes much of HSE06's gap, so the real masses may be far from these, and even several times lighter.", "Spin–orbit coupling may invert these bands, which would make these masses false."]}, "run_times": {"this_property": ["r²SCAN+rVV10 single point with band energies (7 atoms, 49 k-points, bands at 30 k-points): 14 s on 4 vCPUs (Intel Xeon).", "r²SCAN+rVV10 single point with band energies, 5 runs (7 atoms, 49 k-points): from 8 s (bands at 320 k-points) to 12 s (bands at 198 k-points) on 16 vCPUs (AMD EPYC), summing to 49 s.", "BoltzTraP2, band interpolation and Boltzmann transport (7 atoms, 2 bands, 583 irreducible k-points): 16 s on 4 vCPUs (AMD EPYC).", "Together these used 15 vCPU-minutes."]}}